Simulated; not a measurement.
{"what": "The passage of one F atom through monolayer h-BN with a 21.8° tilt boundary of pentagons and heptagons, with B–B bonds.", "series": ["Non-metal atoms through monolayer h-BN with a 21.8° tilt boundary of pentagons and heptagons, with B–B bonds (the atom changes)", "F atoms through openings in monolayer h-BN (the opening changes)"], "method": "Plane-wave PAW DFT in VASP 6.6.1, with Gaussian smearing of 0.01 eV, and a correction of the energy for the cell's dipole. Structures, and every value that names no other method, are from r²SCAN+rVV10 on Γ alone, at its own lattice constant. Structures, paths and vibrations are on quicker settings (450 eV, coarser grids and softer datasets), and the values under energies are single points at 500 eV. At each minimum and top the next lower total moment was tried too. So was the next higher, if the free guest and the empty sheet have that much, if moments were opposed, or if the gap for turning a spin was under 1.2 eV. Where a low-lying state had two or more unpaired electrons on separate atoms, one start with those opposed was tried as well. The values of HSE06+D3(BJ), rev-vdW-DF2, RPBE+D3(0) are single points at those structures, from r²SCAN+rVV10's lowest spin state and any of another total within 0.4 eV, and not their own minima or saddles. D3 is added by the library dftd3, with no three-body term. The periodic cell is neutral, with one guest, and the sheet free-standing, with no substrate or field. Spin is collinear, with no spin–orbit coupling. Energies are static, with no zero-point or thermal terms, except where they say so.", "search": "The learned potential PET-MAD-S 1.6 proposed the structures: it dropped the atom on up to ten spots of each face (or of one, where they're alike) and put it at 16 random places in the sheet, all within 2.3 Å of the defect's middle, and relaxed 5 ways through, of which 1 had its minima relaxed in DFT. The minima and tops given here were then relaxed in r²SCAN+rVV10, with every atom free and the cell fixed, by our own optimiser. A hop's images were roughly relaxed across it, each with a spring to its proposed place, and its saddle was then converged with no spring. A saddle's order was tested only in the guest's own vibrations. The atom was also dropped into the widest channel in r²SCAN+rVV10 itself, and straight over the potential's best landing if that lay within the sheet and no other drop had reached it. The path is the lowest over all those hops, which may be joined through copies by symmetry. Hops that looked far lower than the highest weren't climbed. No path was tried on which the atom stays behind in place of one of the sheet's, or carries one away, so a lower route may exist.", "lab_check": "This kind missed its only measured barrier: r²SCAN+rVV10 gives 4.2 eV for H through flat graphene, four times the 1.0 eV that one lab infers for it (Sun et al., arXiv:1912.09220), perhaps of another process. H's binding to graphene is within 3% of a value inferred from its lifetime on graphite, and Si's bond in graphene's vacancy within 4% of its imaged length. Six of seven observed sites or moments are right. The exception is H on h-BN, which is seen on B in a thin film, and here rests unbonded. Nothing is checked for the chalcogenides, or for a barrier at a defect.", "known_errors": "The search can miss a lower path or minimum. Two random cases that were searched again, harder and from another seed, gave the same within 1 meV, which is too few to say how often. The cell's size is still untested for atoms. The other functionals are at the main one's lattice constant, so part of their spread is strain. In graphene and h-BN, RPBE gains about 0.8 eV for each Å by which the sheet's bonds lengthen in all, which can be most of a low barrier, and rev-vdW-DF2 a third of that. ", "definitions": "A minimum counts if the guest has pulled none of the sheet's atoms from its place and lies within 3.1 Å of the defect's axis, or else only where no other was found. A landing is the lowest such one that an atom dropped from that side relaxed into, which can lie within the sheet, or any lower one on the paths at over 0.5 Å from the middle on that side, if the way from there has the same top. A barrier is the path's top over that landing, so it leaves out the energy to get away again afterwards. The binding energy is the free atom's and the empty sheet's, less that of the deepest minimum that counts, which needn't lie on the path. A height is over the sheet's middle plane, as that lies about the atom. ", "empty_sheet": {"cell": "B48N48", "lattice_constant_A": 2.498, "faces_are_alike": false, "widest_straight_channel_radius_to_the_nuclei_A": 1.59, "buckling_A": 2.22, "cell_moment_muB": 0, "gap_between_the_cells_levels_at_Γ_eV": {"r²SCAN+rVV10": 3.36, "HSE06+D3(BJ)": 4.17}, "about": "The cell holds two opposed boundaries, 9.7 Å apart. Its sides were relaxed beforehand in another program (our DFT code), and scaled to this lattice constant. The second boundary has the other element's like bonds, and the gap can be its."}, "free_atom_moment_muB": {"r²SCAN+rVV10": 1.0, "HSE06+D3(BJ)": 1.0, "rev-vdW-DF2": 1.0, "RPBE+D3(0)": 1.0}, "energies": {"barrier_from_above_eV": {"r²SCAN+rVV10": 3.33, "HSE06+D3(BJ)": 3.4, "rev-vdW-DF2": 3.32, "RPBE+D3(0)": 3.49}, "barrier_from_below_eV": {"r²SCAN+rVV10": 2.93, "HSE06+D3(BJ)": 3.03, "rev-vdW-DF2": 2.86, "RPBE+D3(0)": 2.98}, "binding_energy_eV": {"r²SCAN+rVV10": 3.38, "HSE06+D3(BJ)": 3.11, "rev-vdW-DF2": 3.51, "RPBE+D3(0)": 3.23}, "top_over_the_free_atom_eV": {"r²SCAN+rVV10": -0.05, "HSE06+D3(BJ)": 0.29, "rev-vdW-DF2": -0.19, "RPBE+D3(0)": 0.27}, "deepest_minimum_over_half_a_molecule_of_F₂_eV": {"r²SCAN+rVV10": -2.54, "HSE06+D3(BJ)": -2.35, "rev-vdW-DF2": -2.33, "RPBE+D3(0)": -2.25}, "top_over_half_a_molecule_of_F₂_eV": {"r²SCAN+rVV10": 0.79, "HSE06+D3(BJ)": 1.05, "rev-vdW-DF2": 0.99, "RPBE+D3(0)": 1.24}, "deepest_minimum_over_an_adatom_on_the_perfect_sheet_eV": {"r²SCAN+rVV10": -1.75, "HSE06+D3(BJ)": -2.02, "rev-vdW-DF2": -1.42, "RPBE+D3(0)": -1.43}, "top_over_an_adatom_on_the_perfect_sheet_eV": {"r²SCAN+rVV10": 1.58, "HSE06+D3(BJ)": 1.38, "rev-vdW-DF2": 1.89, "RPBE+D3(0)": 2.06}}, "agreement": {"barrier_from_above": "The 4 functionals span 0.17 eV (5% of r²SCAN+rVV10's value), and agree on the sign.", "binding_energy": "The 4 functionals span 0.40 eV (12% of r²SCAN+rVV10's value), and agree on the sign.", "top_over_the_free_atom": "The 4 functionals span 0.48 eV (960% of r²SCAN+rVV10's value), and differ in sign."}, "the_guest's_vibrations_per_cm": {"about": "Harmonic, and negative where imaginary. The sheet is held still, so the top's lowest, which is taken as the one along the path, can be real. Those under about 100, or 200 for H, are within the noise.", "at_the_landing_from_above": [186, 269, 650], "at_the_top": [-193, 550, 889]}, "what_zero_point_energy_would_add_to_the_barrier_eV": 0.02, "rates": {"about": "Passages a second of an atom at the upper landing, by harmonic transition-state theory with no tunnelling: the prefactor times exp(−barrier/kT). The prefactor has only the guest's own vibrations and zero-point energy, with the sheet held still and soft or imaginary modes taken as at least 50 cm⁻¹, so it's rough, by a factor of ten or more. It leaves out getting away on the far side, and the atom's leaving, pairing or etching the sheet by easier ways.", "at_25_C": {"log10_of_the_prefactor_per_s": 12.1, "log10_of_the_rate_per_s": {"r²SCAN+rVV10": -44.2, "HSE06+D3(BJ)": -45.4, "rev-vdW-DF2": -44.0, "RPBE+D3(0)": -46.9}, "spread_in_decades": 2.9}, "at_400_C": {"log10_of_the_prefactor_per_s": 12.3, "log10_of_the_rate_per_s": {"r²SCAN+rVV10": -12.7, "HSE06+D3(BJ)": -13.2, "rev-vdW-DF2": -12.6, "RPBE+D3(0)": -13.9}, "spread_in_decades": 1.3}}, "landing_from_above": {"height_A": 1.85, "nearest_neighbours_A": {"B": [1.4]}, "moment_in_the_guest's_paw_sphere_muB": 0.09, "guest_bader_charge_e": -0.83, "largest_move_of_a_sheet_atom_A": 0.5, "cell_moment_muB": {"r²SCAN+rVV10": 1.0, "HSE06+D3(BJ)": 1.0, "rev-vdW-DF2": 1.0, "RPBE+D3(0)": 1.0}, "gap_between_the_cells_levels_at_Γ_eV": {"r²SCAN+rVV10": 2.08, "HSE06+D3(BJ)": 2.68}}, "landing_from_below": {"height_A": -1.8, "nearest_neighbours_A": {"B": [1.4]}, "moment_in_the_guest's_paw_sphere_muB": 0.07, "guest_bader_charge_e": -0.83, "largest_move_of_a_sheet_atom_A": 1.29, "cell_moment_muB": {"r²SCAN+rVV10": 1.0, "HSE06+D3(BJ)": 1.0, "rev-vdW-DF2": 1.0, "RPBE+D3(0)": 1.0}, "gap_between_the_cells_levels_at_Γ_eV": {"r²SCAN+rVV10": 2.09, "HSE06+D3(BJ)": 2.69}}, "top_of_the_path": {"height_A": -0.02, "nearest_neighbours_A": {"B": [1.34, 1.52]}, "moment_in_the_guest's_paw_sphere_muB": 0.02, "guest_bader_charge_e": -0.92, "largest_move_of_a_sheet_atom_A": 0.96, "sheet_bonds_opened": ["B–B from 1.66 to 2.54 Å"], "cell_moment_muB": {"r²SCAN+rVV10": 1.0, "HSE06+D3(BJ)": 1.0, "rev-vdW-DF2": 1.0, "RPBE+D3(0)": 1.0}, "gap_between_the_cells_levels_at_Γ_eV": {"r²SCAN+rVV10": 1.66, "HSE06+D3(BJ)": 2.26}, "energy_of_deforming_the_sheet_alone_eV": 4.61}, "path": {"about": "From above to below, in r²SCAN+rVV10 on the quicker settings. Energies count from the landing from above, and the images' include the smearing's entropy. Images are only roughly relaxed, on springs, and can lie a few per cent over a saddle. Of two humps in a hop that mirror each other only one was climbed.", "steps": [{"minimum_eV": 0.0, "height_A": 1.85, "nearest_neighbours_A": {"B": [1.4]}}, {"hop": "climbed", "top_eV": 3.31, "images_height_A": [1.85, 1.69, 1.39, 1.04, 0.62, -0.02, -0.57, -1.04, -1.12, -1.4, -1.8], "images_eV": [0.0, 0.12, 0.41, 1.65, 3.1, 3.31, 2.71, 1.47, 1.59, 0.83, 0.42], "images_cell_moment_muB": [1.0, 1.0, 1.0, 1.0, 1.0, 1.0, 1.0, 1.0, 1.0, 1.0, 1.0], "its_dips_relaxed": [{"minimum_eV": 0.42, "height_A": -1.81, "nearest_neighbours_A": {"B": [1.4]}}]}, {"minimum_eV": 0.42, "height_A": -1.8, "nearest_neighbours_A": {"B": [1.4]}}], "crosses_this_far_from_the_axis_A": 0.9}, "structures": {"about": "Cartesian positions in Å, from r²SCAN+rVV10, of the guest and then of 30 of the sheet's atoms about its way.", "cell": [[13.246, 0.0, 0.0], [0.0, 19.322, 0.0], [0.0, 0.0, 14.0]], "empty": ["N 2.84 1.18 1.13", "B 0.93 -3.14 0.42", "B 1.44 0.83 1.06", "B 1.44 -0.83 1.06", "N 0.45 -1.79 0.73", "B 3.67 0.00 1.07", "N 2.84 -1.18 1.12", "N 2.35 -3.44 0.37", "B 3.33 -2.42 0.67", "N 4.75 -2.55 0.50", "B -0.96 -1.41 0.69", "N -3.78 -1.18 1.12", "B -3.30 -2.42 0.67", "N -1.87 -2.55 0.50", "B -2.95 0.00 1.06", "N -1.51 0.00 0.83", "N -3.78 1.18 1.13", "B -3.30 2.42 0.67", "N 5.11 0.00 0.83", "N 0.00 -4.19 0.12", "B -1.41 -3.88 0.18", "N -1.87 2.55 0.50", "B -1.41 3.88 0.18", "N 0.45 1.79 0.73", "B -0.96 1.41 0.69", "B 0.93 3.14 0.42", "N 0.00 4.19 0.12", "N 2.35 3.44 0.37", "N 4.75 2.55 0.50", "B 3.33 2.42 0.67"], "landing_from_above": ["F 1.03 -0.51 2.82", "N 2.84 1.11 0.88", "B 0.93 -3.10 0.44", "B 1.47 0.85 0.84", "B 1.42 -0.94 1.55", "N 0.45 -1.77 0.82", "B 3.68 -0.04 1.06", "N 2.88 -1.19 1.35", "N 2.35 -3.42 0.43", "B 3.33 -2.40 0.77", "N 4.75 -2.53 0.53", "B -0.95 -1.41 0.73", "N -3.78 -1.18 1.16", "B -3.29 -2.40 0.68", "N -1.87 -2.53 0.49", "B -2.95 0.00 1.08", "N -1.52 0.00 0.83", "N -3.78 1.18 1.13", "B -3.30 2.41 0.65", "N 5.12 -0.01 0.82", "N 0.00 -4.15 0.09", "B -1.40 -3.86 0.16", "N -1.88 2.53 0.45", "B -1.41 3.86 0.11", "N 0.44 1.73 0.51", "B -0.98 1.38 0.61", "B 0.93 3.10 0.21", "N -0.01 4.16 -0.01", "N 2.35 3.38 0.15", "N 4.75 2.52 0.38", "B 3.33 2.37 0.46"], "landing_from_below": ["F 1.12 -0.09 -1.33", "N 2.86 1.01 -0.04", "B 0.93 -3.17 0.69", "B 1.43 0.71 -0.22", "B 1.48 -0.87 0.89", "N 0.43 -1.79 0.88", "B 3.68 -0.01 0.53", "N 2.85 -1.09 1.03", "N 2.35 -3.46 0.70", "B 3.33 -2.41 0.84", "N 4.75 -2.55 0.67", "B -0.98 -1.40 0.73", "N -3.78 -1.15 1.14", "B -3.30 -2.41 0.77", "N -1.88 -2.55 0.62", "B -2.95 0.02 1.00", "N -1.52 0.01 0.72", "N -3.78 1.20 1.03", "B -3.29 2.43 0.58", "N 5.13 0.00 0.61", "N 0.00 -4.22 0.40", "B -1.41 -3.90 0.39", "N -1.87 2.55 0.38", "B -1.40 3.89 0.08", "N 0.43 1.71 0.14", "B -0.96 1.39 0.42", "B 0.93 3.08 0.03", "N 0.00 4.18 -0.03", "N 2.35 3.38 -0.06", "N 4.76 2.52 0.21", "B 3.33 2.33 0.02"], "top_of_the_path": ["F 0.94 -0.08 1.12", "N 2.87 1.21 1.18", "B 0.92 -3.31 0.79", "B 1.49 1.15 1.11", "B 1.49 -1.26 1.92", "N 0.41 -2.11 1.39", "B 3.65 -0.05 1.20", "N 2.90 -1.25 1.48", "N 2.37 -3.53 0.67", "B 3.34 -2.47 0.89", "N 4.74 -2.56 0.54", "B -0.92 -1.54 1.03", "N -3.78 -1.18 1.13", "B -3.29 -2.43 0.71", "N -1.86 -2.60 0.64", "B -2.93 0.00 1.11", "N -1.47 0.00 1.01", "N -3.78 1.18 1.08", "B -3.31 2.43 0.65", "N 5.08 -0.01 0.85", "N -0.01 -4.28 0.27", "B -1.40 -3.94 0.29", "N -1.88 2.58 0.53", "B -1.42 3.92 0.17", "N 0.43 1.99 0.85", "B -0.97 1.46 0.82", "B 0.92 3.28 0.45", "N -0.02 4.28 0.10", "N 2.36 3.49 0.38", "N 4.75 2.56 0.45", "B 3.35 2.45 0.67"]}, "run_times": ["r²SCAN+rVV10 relaxations of the perfect sheet's unit in VASP, at eight lattice constants (2 atoms): 412 s on 8 vCPUs (AMD EPYC).", "r²SCAN+rVV10 relaxation in VASP, with any trials of other spin states, 12 runs (96 to 97 atoms): 360 to 19,263 s each on 16 vCPUs (AMD EPYC).", "a search for resting places and paths, by the learned potential PET-MAD-S 1.6 (97 atoms): 705 s on 8 vCPUs (Intel Xeon).", "r²SCAN+rVV10 relaxation of one image across its path, in VASP, 10 runs (97 atoms): 1,867 to 5,941 s each on 16 vCPUs (AMD EPYC, Intel Xeon).", "r²SCAN+rVV10 search for a saddle in VASP, with the guest's vibrations and any trials of other spin states there (97 atoms): 8,791 s on 16 vCPUs (AMD EPYC).", "single points in VASP, with any trials of other spin states, by r²SCAN+rVV10, rev-vdW-DF2, RPBE+D3(0), 4 runs (96 to 97 atoms): 443 to 2,299 s each on 16 vCPUs (AMD EPYC, Intel Xeon).", "single points in VASP, with any trials of other spin states, by r²SCAN+rVV10, HSE06+D3(BJ), 4 runs (96 to 97 atoms): 779 to 1,269 s each on 32 vCPUs (AMD EPYC, Intel Xeon).", "single points in VASP, with any trials of other spin states, by r²SCAN+rVV10 (96 atoms): 399 s on 16 vCPUs (Intel Xeon).", "the guest's vibrations by finite differences, in r²SCAN+rVV10, in VASP (97 atoms): 1,710 s on 16 vCPUs (AMD EPYC).", "single points in VASP, with any trials of other spin states, by r²SCAN+rVV10, rev-vdW-DF2, RPBE+D3(0), 2 runs (1 to 2 atoms): 188 to 466 s each on 8 vCPUs (AMD EPYC).", "single points in VASP, with any trials of other spin states, by r²SCAN+rVV10, HSE06+D3(BJ), 2 runs (1 to 2 atoms): 137 to 274 s each on 8 vCPUs (AMD EPYC).", "single points in VASP, with any trials of other spin states, by r²SCAN+rVV10 (1 atoms): 207 s on 8 vCPUs (AMD EPYC).", "r²SCAN+rVV10 relaxation in VASP, with any trials of other spin states (2 atoms): 161 s on 8 vCPUs (Intel Xeon)."]}